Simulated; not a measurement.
{"formula": "Hf2N2S", "space_group": "Immm", "property": "Seebeck coefficient against doping and temperature", "of": {"carriers": "holes"}, "method": {"name": "Boltzmann equation at a constant relaxation time, on r²SCAN's bands with spin–orbit coupling", "program": "The DFT code and BoltzTraP2 26.3.1", "known_error": "In our only tests with gaps over 1 eV in r²SCAN, on three oxides and TiCoSb, whose gaps reach 2.2 eV, it fell short of all 14 measured coefficients, typically by a third."}, "notes": ["BoltzTraP2 interpolated the bands from 323 k-points that symmetry leaves distinct, and misses further points near the edges by about 1 meV.", "Each mass is that of one parabolic band with as many holes and the same conductivity or Seebeck coefficient.", "While one sign of carrier conducts, the coefficient depends on how the relaxation time changes with energy, and not on its length. The second set of values has scattering in proportion to the density of states, which in doped crystals missed measurements by more, nearly always falling short, and sometimes had the wrong sign.", "The highest power factor is sought among the dopings of 10¹⁷ to 10²¹ per cm³ that give the coefficient the carriers' own sign, and leave the Fermi level within 0.5 eV of the gap.", "Doping only moves the Fermi level in the static crystal's bands, which is crude at 10²¹ per cm³. Phonon drag and polarons are left out, and whether the crystal can be so doped or so heated isn't calculated.", "The remaining notes are on the crystal's structure and ground state.", "A real form can lie above another if it is made at high pressure or temperature. DFT can also misrank two forms, as r²SCAN puts rutile above anatase, and hcp Co above bcc.", "The gap in r²SCAN is typically 20 to 30% too narrow, by our tests."], "caution": "Some of these results are doubtful; see the notes after them.", "values": {"net_doping_per_cm3": [1e+18, 1e+19, 1e+20, 1e+21], "seebeck_coefficient_microvolt_per_K": {"300 K": [486, 292, 125, 22], "600 K": [580, 383, 194, 45], "900 K": [627, 429, 235, 71]}, "seebeck_coefficient_with_scattering_by_density_of_states_microvolt_per_K": {"300 K": [422, 230, 81, 13], "600 K": [527, 331, 154, 26], "900 K": [584, 387, 199, 38]}, "seebeck_coefficient_by_axis_microvolt_per_K": {"a": {"300 K": [490, 296, 130, 18], "600 K": [583, 386, 195, 39], "900 K": [626, 428, 233, 60]}, "b": {"300 K": [485, 290, 124, 24], "600 K": [579, 382, 194, 50], "900 K": [630, 432, 238, 80]}, "c": {"300 K": [450, 255, 74, 29], "600 K": [521, 324, 133, 83], "900 K": [577, 380, 192, 152]}}, "conductivity_over_relaxation_time_1e18_per_ohm_m_s": {"300 K": [0.05, 0.5, 4.7, 36], "600 K": [0.046, 0.46, 4.5, 36], "900 K": [0.043, 0.43, 4.2, 35]}, "conductivity_over_relaxation_time_by_axis_1e18_per_ohm_m_s": {"a": {"300 K": [0.07, 0.69, 6.8, 51], "600 K": [0.066, 0.66, 6.5, 50], "900 K": [0.062, 0.62, 6.1, 47]}, "b": {"300 K": [0.077, 0.76, 7.1, 57], "600 K": [0.07, 0.7, 6.7, 56], "900 K": [0.065, 0.65, 6.4, 55]}, "c": {"300 K": [0.0043, 0.041, 0.29, 0.75], "600 K": [0.0027, 0.026, 0.2, 0.84], "900 K": [0.0019, 0.019, 0.16, 1.0]}}, "fermi_level_below_the_valence_band_top_eV": {"300 K": [-0.08, -0.02, 0.07, 0.35], "600 K": [-0.22, -0.1, 0.04, 0.35], "900 K": [-0.38, -0.2, 0.0, 0.34]}, "conductivity_mass_in_electron_masses": {"300 K": [0.56, 0.56, 0.6, 0.78], "600 K": [0.61, 0.61, 0.63, 0.79], "900 K": [0.65, 0.65, 0.67, 0.82]}, "seebeck_mass_in_electron_masses": {"300 K": [0.95, 0.96, 1.0, 0.72], "600 K": [0.98, 0.98, 0.98, 0.75], "900 K": [0.94, 0.94, 0.93, 0.82]}, "highest_power_factor_over_relaxation_time_1e10_W_per_m_K2_s": {"300 K": 7.4, "600 K": 18, "900 K": 27}, "doping_at_that_power_factor_per_cm3": {"300 K": 1e+20, "600 K": 2e+20, "900 K": 2e+20}, "seebeck_coefficient_at_that_power_factor_microvolt_per_K": {"300 K": 123, "600 K": 156, "900 K": 165}, "gap_of_these_bands_eV": 2.48}, "structure": {"cell": {"a": 3.504, "b": 4.13, "c": 11.454}, "sites": [["Hf", "4i", 0, 0, 0.174], ["N", "4j", 0.5, 0, 0.2786], ["S", "2b", 0, 0.5, 0.5]], "relaxed_in": "r²SCAN", "starting_structure": "a calculated one from the Materials Project"}, "ground_state": {"method": "r²SCAN", "program": "dft", "energy_above_hull_meV_per_atom": 44, "magnetic_order": "none"}, "notes_on_the_results": {"notes": ["The bands have a gap of 2.48 eV, against a gap of 2.48 eV without spin–orbit coupling.", "Within 0.3 eV of their top, the valence bands have maxima at Γ (one valley).", "The values without an axis are for grains of all orientations side by side. It can conduct under 5% as well along c as it does at best, so the coefficient there is of little use.", "The remaining notes are on the crystal's structure and ground state.", "The crystal lies 44 meV per atom above another structure of this formula, one built by analogy with a form of Zr₂N₂S, in space group P6_3/mmc."]}, "run_times": {"this_property": ["r²SCAN+SOC single point with band energies, 3 runs (5 atoms, 144 k-points): from 8 s (bands at 93 k-points) to 13 s (bands at 95 k-points) on 16 vCPUs (AMD EPYC), summing to 30 s.", "BoltzTraP2, band interpolation and Boltzmann transport (5 atoms, 5 bands, 323 irreducible k-points): 7 s on 4 vCPUs (Intel Xeon).", "BoltzTraP2, band interpolation and search for valleys (5 atoms, 5 bands, 323 irreducible k-points): 5 s on 4 vCPUs (Intel Xeon).", "Together these used 8.8 vCPU-minutes."]}}